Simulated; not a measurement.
{"formula": "Li4NpTa3N8", "space_group": "R-3m", "property": "magnetic ground state among collinear orders", "method": {"name": "r²SCAN", "program": "dft", "known_error": "On compounds of Ce, Yb and the actinides in our tests, it told rightly whether a magnet has a net moment or is an antiferromagnet in 29 of 41, and gave moments to 30 of 43 that have no magnetic order."}, "notes": ["The moments are spins alone, and a site's is that within a sphere whose radius is about 0.4 of its atom's shortest bond.", "A label such as N2 counts that element's sites, in the structure's order.", "The values with spin–orbit coupling rest on a further run, with no atom moved and the spins started along c. All the others leave it out. A small change in an actinide's spin doesn't show that the coupling matters little.", "The polarisation is averaged over about 0.1 eV.", "A partly filled 5f shell has several states in r²SCAN, and a calculation can end in one that is up to 0.1 eV per atom above the lowest, with another gap and another ranking of the magnetic orders. In our tests, r²SCAN's volumes for metals with moments on uranium, plutonium or americium ran from 6% too small to 15% too large.", "The moments on neptunium are the spins alone, without the orbital moment, which opposes the spin and is usually as large or larger. The real moments on neptunium, and their order, may be quite different, and in many such metals they vanish.", "r²SCAN can give a metal moments that are too large, or that the real one lacks, and can choose the wrong order."], "caution": "Some of these results are doubtful; see the notes after them.", "structure": {"cell": {"a": 6.325, "c": 15.212}, "sites": [["Li", "3a", 0, 0, 0], ["Li", "9e", 0.5, 0, 0], ["Np", "3b", 0, 0, 0.5], ["Ta", "9d", 0.5, 0, 0.5], ["N", "6c", 0, 0, 0.2392], ["N", "18h", 0.1612, 0.8388, 0.0948]], "relaxed_in": "r²SCAN", "starting_structure": "a calculated one from the Alexandria database"}, "values": {"magnetic_order": "ferromagnetic", "kind_of_order_is_decided_in_this_method": false, "net_moment_μB_per_formula_unit": 2.0, "magnetisation_T": 0.13, "site_moments_μB": {"Np": 1.67, "Ta": 0.04, "N2": -0.05}, "spin_polarisation_at_fermi_level_percent": 100, "whole_band_gap_of_the_insulating_spin_eV": 1.64, "with_spin_orbit": {"sizes_of_spin_moments_μB": {"Np": 1.51}, "net_spin_moment_μB_per_formula_unit": 1.87}, "without_it_on_the_same_k_points": {"sizes_of_spin_moments_μB": {"Np": 1.67}, "net_spin_moment_μB_per_formula_unit": 2.0}, "list_of_orders": [{"order": "spins opposed in all of the Np–Np pairs at 6.25 Å", "energy_meV_per_magnetic_atom": -0.3}, {"order": "parallel spins", "energy_meV_per_magnetic_atom": 0}, {"order": "spins opposed in 5/6 of the Np–Np pairs at 6.25 Å", "energy_meV_per_magnetic_atom": 33}, {"order": "spins opposed in 2/3 of the Np–Np pairs at 6.25 Å", "energy_meV_per_magnetic_atom": 78}]}, "ground_state": {"method": "r²SCAN", "program": "dft", "energy_above_hull_meV_per_atom": 84}, "notes_on_the_results": {"notes": ["By their coarse meshes of k-points, the list's energies can be several meV off.", "The magnetic order is undecided, since the lowest states are too close to rank with confidence. One of them has opposed spins and no net moment, and the values are for another.", "This is the lowest state found from eight collinear starts. The list's distances and energies, per Np, are from rougher runs with fewer k-points, on the structure relaxed from parallel spins. With the full k-points, and relaxed only where that promised a gain, the best other state lies 1.7 meV per Np higher. The list leaves out further states, from +94 up.", "The ground state's Fermi level lies about 0.4 eV above a gap of about 0.7 eV, with 1 electron between them for every 16 atoms. It is a half-metal, with its gap in the minority spin. DFT can miss strong correlation in the 5f bands of neptunium, so the real states at the Fermi level may be quite different."]}}